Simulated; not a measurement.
{"formula": "InSn5", "space_group": "P-1", "property": "electric field gradients and quadrupole couplings", "method": {"name": "r²SCAN", "program": "dft", "known_error": "In our tests on 74 crystals, 83 quadrupole couplings of various elements lay typically 10% from the measured ones, and within 25% four times in five, though small ones can be far off."}, "notes": ["The gradients are for atoms at rest. Vzz is the tensor's principal value of largest size. A coupling is the size of eQVzz/h, for the isotope's tabulated quadrupole moment Q (Stone, IAEA, INDC(NDS)-0833, 2021). A site's number counts its element's sites in the structure's order.", "Spin–orbit coupling is left out, which can move the gradients at and beside In and Sn. In our tests it moved some heavy elements' by next to nothing, and Bi's in Bi₂Se₃ by over half.", "The remaining notes are on the crystal's structure and ground state.", "r²SCAN puts grey tin, the reference for Sn, about 0.1 eV per atom too far below white tin, the metal (against the real difference in Mehl et al., arXiv:2010.07168). So a metal's formation energy can be about 0.1 eV too high for each Sn atom, as our fit to measured intermetallics also finds, with a wide scatter. That changes its energy above the hull only where elemental Sn is a competing phase."], "caution": "Some of these results are doubtful; see the notes after them.", "values": {"sites": {"In": {"Vzz_1e21_V_per_m2": -5.81, "asymmetry": 0.24, "Vzz_axis": "towards a neighbouring Sn", "isotope": "115In", "quadrupole_coupling_size_MHz": 109, "highest_NQR_line_MHz": 18.0}, "Sn1": {"Vzz_1e21_V_per_m2": -7.07, "asymmetry": 0.15}, "Sn2": {"Vzz_1e21_V_per_m2": -10.9, "asymmetry": 0.09}, "Sn3": {"Vzz_1e21_V_per_m2": -7.68, "asymmetry": 0.27}}}, "structure": {"cell": {"a": 3.232, "b": 8.227, "c": 6.868, "alpha": 111.54, "beta": 103.93, "gamma": 90.57}, "sites": [["In", "1d", 0.5, 0, 0], ["Sn", "1c", 0, 0.5, 0], ["Sn", "2i", 0.3342, 0.166, 0.6676], ["Sn", "2i", 0.8282, 0.6674, 0.6633]], "relaxed_in": "r²SCAN", "starting_structure": "a calculated one from the Alexandria database"}, "ground_state": {"method": "r²SCAN", "program": "dft", "energy_above_hull_meV_per_atom": 104, "magnetic_order": "none"}, "notes_on_the_results": {"notes": ["By Löwdin's projections, In's p orbital along the axis of Vzz holds 0.64 electrons, and the two across it 0.59 each on average. These counts move charge from anions to cations, so they compare only between sites with like neighbours, and to about 0.03 electron. In our tests an imbalance of under 0.2 electron followed the gradient poorly.", "At Sn1, Sn2 and Sn3, a coarser mesh of k-points may change the gradient by up to a quarter, or by 0.04 × 10²¹ V/m² where it is small.", "The remaining notes are on the crystal's structure and ground state.", "The crystal's relaxation moved far from the starting structure."]}, "run_times": {"this_property": ["r²SCAN single point with electric field gradients, 2 runs (6 atoms): 21 s (1,400 k-points) and 37 s (2,808 k-points) on 16 vCPUs.", "r²SCAN single point (6 atoms, 546 k-points): 15 s on 16 vCPUs (AMD EPYC).", "Together these used 19 vCPU-minutes."]}}